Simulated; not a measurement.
{"formula": "Mn2Fe", "space_group": "C2/c", "property": "surface energy and work function", "of": {"face": "(2 0 -1)", "termination": "Mn, with Fe at 0.64 Å, Mn at 1.28 Å and Mn at 1.86 Å beneath it as cut"}, "method": {"name": "r²SCAN on a slab", "program": "dft", "known_error": "In our r²SCAN tests on four faces of Fe and Ni, work functions were 0.25 to 1.0 eV too low, and Fe's mean surface energy matched measurement; other magnets' are untested."}, "notes": ["The slab was started in the crystal's magnetic order, and no other was tried at the face.", "The surface stress is rough: in our test on one face of a metal, it went from 0.8 to 1.9 N/m with the mesh and the thickness.", "The moments are sizes, for each element's outermost atoms, however deep those lie. Each is within a sphere whose radius is about 0.4 of its atom's shortest bond, so a change in that bond at the face changes the value by that alone.", "The cut breaks 29.4 Mn–Fe (2.51 to 2.77 Å), 29.4 Mn–Mn (2.58 to 2.70 Å) and 4.9 Fe–Fe (2.70 Å) bonds per nm², for the two new faces together.", "The slab is bare and stoichiometric. A learned potential (PET-OMat) chose its cut and starting positions, from which r²SCAN relaxed it. A reconstruction may have been missed, and no other thickness was tried.", "The remaining notes are on the crystal's structure and ground state.", "r²SCAN puts the magnetic metals Cr, Fe and Co too low in energy beside many of their compounds, so one that has been made can seem unstable, most of all where that element is among its competing phases.", "r²SCAN can give a metal moments that are too large, or that the real one lacks, and can choose the wrong order.", "r²SCAN's large moments on Mn made several metals' volumes over 5% too large in our tests."], "caution": "The crystal's structure or ground state is in some doubt; see the notes after the results.", "structure": {"cell": {"a": 7.988, "b": 4.529, "c": 5.03, "beta": 121.46}, "sites": [["Mn", "8f", 0.1669, 0.0885, 0.252], ["Fe", "4e", 0, 0.579, 0.25]], "relaxed_in": "r²SCAN", "starting_structure": "a calculated one from the Alexandria database", "slab": {"atoms": 36, "thickness_A": 11.4, "surface_cell": {"a": 5.0, "b": 8.23, "gamma": 97.4}}}, "values": {"surface_energy_J_per_m2": 2.14, "work_function_eV": 3.83, "tensile_surface_stress_averaged_over_directions_N_per_m": 0.9, "outer_atoms_move_out_from_slab_middle_A": {"Mn": 0.03}, "moment_within_spheres_of_topmost_atoms_μB": {"Mn": 4.04, "Fe": 2.73}, "their_moment_within_spheres_in_the_crystal_μB": {"Mn": 3.43, "Fe": 2.27}}, "ground_state": {"method": "r²SCAN", "program": "dft", "energy_above_hull_meV_per_atom": 133, "magnetic_order": "antiferromagnetic"}, "notes_on_the_results": {"notes": ["The remaining notes are on the crystal's structure and ground state.", "Another structure of this formula, one from Alexandria in space group I4/mmm, lies 83 meV per atom below the crystal.", "In its magnetic order, a distortion strains the crystal by up to 2.4% and shifts atoms by up to 0.05 Å, which is averaged out in the structure that is given."]}, "run_times": {"this_property": ["The learned potential PET-OMat, first guess at the structure, which DFT may not use (12 atoms): 8 s on 4 vCPUs (Intel Xeon).", "The learned potential PET-OMat, screening and relaxations of candidate slabs, 3 runs (at most 96 atoms): from 57 s (1 face) to 93 s (14 faces) on 16 vCPUs, summing to 3.5 min.", "r²SCAN relaxation in a fixed cell, 3 runs (36 atoms, 40 k-points, spin-polarised, cell with vacuum): from 74 s (6 steps) to 3.4 min (8 steps) on 16 vCPUs, summing to 5.9 min.", "r²SCAN single point, 6 runs (spin-polarised): from 40 s (12 atoms, 1,344 k-points) to 3.5 min (36 atoms, 84 k-points, cell with vacuum) on 16 vCPUs, summing to 12 min.", "Together these used 5.6 vCPU-hours.", "These runs were for 3 cuts of its faces together."]}}